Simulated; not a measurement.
{"formula": "Cs5PaF9", "space_group": "Cmc2_1", "property": "relaxed structure and formation energy", "method": {"name": "r²SCAN", "program": "dft", "known_error": "On compounds of Pa to Cm in our tests, with or without rVV10, it missed over 50 measured formation enthalpies by 0.07 to 0.08 eV per atom and 147 volumes by 2.2% on average. Its competing phases and elements may have used any of our builds. Put on one zero, their energies agreed within 0.13 meV per atom in nine of ten, but about one magnetic run in fifty ended in another state."}, "notes": ["A learned potential took the relaxation's first steps, and DFT finished it. No distortion of lower symmetry was looked for, except any that an order of spins or orbitals brings, so the crystal may be unstable against one.", "The values with spin–orbit coupling rest on a further run, with no atom moved and the spins started along c. All the others leave it out. With Pa to Cm we haven't tested the coupling's effect on the formation energy against measurement, and it can differ much between functionals and between programs.", "The hull is built from a list of measured and predicted phases of these elements, in the same method. Most of those were relaxed by a learned potential and then loosely by DFT, which in a few left the potential's cell as it was.", "In our tests the cohesive energies of Th to Cm missed by up to 1 eV per atom.", "A label such as Cs1 counts that element's sites, in the structure's order.", "The formation energy is relative to bcc Cs, tetragonal Pa and F₂ molecules.", "Our list of phases has no other structure of this formula, so none was compared.", "Few compounds of Pa have been made, so a missing competing phase is likelier than usual.", "A partly filled 5f shell has several states in r²SCAN, and a calculation can end in one that is up to 0.1 eV per atom above the lowest, with another gap and another ranking of the magnetic orders.", "The moments on protactinium are the spins alone, without the orbital moment, which opposes the spin and is usually as large or larger. The real moments on protactinium, and their order, may be quite different, or they may vanish.", "Protactinium has no stable isotope, so this crystal is radioactive.", "With spin–orbit coupling a gap in r²SCAN is usually too narrow, so it needn't be nearer the real one than the gap without.", "r²SCAN can choose the wrong magnetic order, or give one to a crystal that really has none."], "caution": "Some of these results are doubtful; see the notes after them.", "structure": {"cell": {"a": 8.606, "b": 13.966, "c": 11.484}, "sites": [["Cs", "4a", 0, 0.0775, 0], ["Cs", "8b", 0.2423, 0.3939, 0.19], ["Cs", "8b", 0.2494, 0.3617, 0.8424], ["Pa", "4a", 0, 0.3352, 0.5341], ["F", "4a", 0, 0.0171, 0.2528], ["F", "4a", 0, 0.1633, 0.5143], ["F", "4a", 0, 0.2574, 0.7205], ["F", "4a", 0, 0.2968, 0.3412], ["F", "4a", 0, 0.4468, 0.678], ["F", "8b", 0.1642, 0.4536, 0.4595], ["F", "8b", 0.2475, 0.2129, 0.0593]], "relaxed_in": "r²SCAN", "before_relaxation": {"source": "a guess, made by putting other elements into another crystal's structure, and relaxing or resizing it with learned potentials", "space_group": "Cmc2_1", "cell": {"a": 8.618, "b": 13.97, "c": 11.582}, "sites": [["Cs", "4a", 0, 0.0716, 0], ["Cs", "8b", 0.2432, 0.3933, 0.1874], ["Cs", "8b", 0.2496, 0.36, 0.8384], ["Pa", "4a", 0, 0.3363, 0.531], ["F", "4a", 0, 0.0147, 0.2569], ["F", "4a", 0, 0.1644, 0.5097], ["F", "4a", 0, 0.2588, 0.7159], ["F", "4a", 0, 0.2989, 0.3394], ["F", "4a", 0, 0.4489, 0.6713], ["F", "8b", 0.1636, 0.4527, 0.4558], ["F", "8b", 0.2493, 0.211, 0.0597]]}}, "values": {"formation_energy_eV_per_atom": -3.382, "energy_above_hull_meV_per_atom": 0, "cohesive_energy_eV_per_atom": 4.56, "band_gap_eV": 1.08, "gap_is_direct": true, "least_direct_gap_eV": 1.08, "density_g_per_cm3": 5.13, "volume_Å3_per_atom": 23.01, "magnetic_order": "ferromagnetic", "kind_of_order_is_decided_in_this_method": false, "net_moment_μB_per_formula_unit": 1.0, "formation_energy_with_spin_orbit_eV_per_atom": -3.382, "band_gap_with_spin_orbit_eV": 0.89, "dimensions_of_bonding": 3, "is_polar": true, "nearest_neighbours_Å": {"Pa–F": 2.27, "Cs–F": 2.9}, "neighbours": {"Cs1": "7 F at 2.93 to 3.37 Å", "Cs2 and Cs3": "8 F at 2.90 to 3.46 Å", "Pa": "8 F at 2.27 to 2.41 Å [PaF₈ triangular dodecahedron]", "F1": "6 Cs at 2.90 to 3.13 Å", "F2": "1 Pa at 2.41 Å and 5 Cs (2 at 2.94, 2 at 3.10 and 1 at 3.37 Å)", "F3, F4, F5 and F7": "1 Pa at 2.27 to 2.40 Å and 4 Cs at 2.93 to 3.42 Å", "F6": "1 Pa at 2.34 Å and 4 Cs at 2.96 to 3.46 Å"}, "shortest_distances_of_other_pairs_Å": {"Cs–Cs": 3.84}, "lowest_mixture_of_other_formulas": [{"formula": "Cs2PaF6", "space_group": "P-3m1", "share_of_atoms": 0.6, "formation_energy_eV_per_atom": -3.689, "structure_is_from": "OQMD"}, {"formula": "CsF", "space_group": "Fm-3m", "share_of_atoms": 0.4, "formation_energy_eV_per_atom": -2.856, "structure_is_from": "the Materials Project"}], "energy_above_that_mixture_meV_per_atom": -26}, "notes_on_the_results": {"notes": ["The relaxed crystal is itself among the listed phases, one built by analogy with a form of K₅ThF₉.", "The magnetic order is undecided, since the lowest states are too close to rank with confidence. The spins lie 7.4 Å or more apart and hardly couple, so they would be paramagnetic at all but the lowest temperatures.", "The band gap is direct, at Γ. Both edges of the gap belong to the majority spin. The conduction bands are as low at the zone-boundary point k = (0, 1, 0), to within 0.01 eV. r²SCAN puts the filled 5f levels of protactinium too high and the empty ones too low, so the real gap may be much wider than r²SCAN's, as it was by 1.5 to 2 eV in our tests of three dioxides. Here k is in the reciprocal axes of the conventional cell."]}, "run_times": {"relaxation_and_ground_state": ["The learned potential PET-MAD, first guess at the structure, which DFT may not use (30 atoms): 25 s on 4 vCPUs (AMD EPYC).", "r²SCAN single point, 4 runs (30 atoms, 16 k-points): from 48 s (light settings) to 83 s (spin-polarised, light settings) on 4 vCPUs (Intel Xeon), summing to 4.1 min.", "r²SCAN single point, 9 runs (spin-polarised): from 14 s (30 atoms, 16 k-points, light settings) to 71 s (30 atoms, 60 k-points) on 16 vCPUs (Intel Xeon), summing to 5.7 min.", "r²SCAN relaxation (30 atoms, 36 k-points, spin-polarised, 6 steps): 80 s on 16 vCPUs (Intel Xeon).", "r²SCAN single point with band energies, 3 runs (30 atoms, spin-polarised): from 38 s (16 k-points, bands at 10 k-points) to 2.1 min (60 k-points, bands at 41 k-points) on 16 vCPUs (Intel Xeon), summing to 3.9 min.", "r²SCAN+SOC single point with band energies, 2 runs (30 atoms, 16 k-points): 63 s (bands at 10 k-points) and 74 s (with a search for the band edges over many further k-points) on 16 vCPUs (Intel Xeon).", "Together these used 3.8 vCPU-hours."]}}